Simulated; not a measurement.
{"formula": "Cs6Au5H", "space_group": "C2/m", "property": "Mössbauer parameters", "of": {"nucleus": "197Au"}, "method": {"name": "r²SCAN", "program": "dft", "known_error": "Those of linear gold(I) were 11 to 38% too small, and those of square-planar gold(III) up to 1.9 mm/s off, most of all where the measured one is near zero."}, "notes": ["Spin–orbit coupling is left out, which can move the gradients at and beside Au. In our tests it moved some heavy elements' by next to nothing, and Bi's in Bi₂Se₃ by over half.", "Where the asymmetry is near 1, the signs and Vzz's axis say little.", "The line was fitted to shifts from −1.47 to +2.45 mm/s, so one outside that range may be further off.", "The remaining notes are on the crystal's structure and ground state.", "In an intermetallic compound, boride, carbide or silicide of a transition metal, the gap in r²SCAN can be too wide as well as too narrow."], "structure": {"cell": {"a": 8.775, "b": 15.145, "c": 8.738, "beta": 109.53}, "sites": [["Cs", "4i", 0.2674, 0, 0.7419], ["Cs", "8j", 0.2358, 0.3431, 0.7379], ["Au", "2a", 0, 0, 0], ["Au", "4g", 0, 0.3258, 0], ["Au", "4h", 0, 0.1653, 0.5], ["H", "2d", 0, 0.5, 0.5]], "relaxed_in": "r²SCAN", "starting_structure": "a calculated one from the Alexandria database"}, "values": {"sites": {"Au1": {"isomer_shift_mm_per_s": null, "quadrupole_splitting_mm_per_s": 0.19, "Vzz_1e21_V_per_m2": 1.71, "asymmetry": 0.39, "Vzz_axis": "at 42° to its shortest bond (to Cs)"}, "Au2": {"isomer_shift_mm_per_s": null, "quadrupole_splitting_mm_per_s": -0.11, "Vzz_1e21_V_per_m2": -0.89, "asymmetry": 0.85, "Vzz_axis": "at 54° to its shortest bond (to Cs)"}, "Au3": {"isomer_shift_mm_per_s": null, "quadrupole_splitting_mm_per_s": -0.13, "Vzz_1e21_V_per_m2": -1.27, "asymmetry": 0.09, "Vzz_axis": "at 53° to its shortest bond (to Cs)"}}}, "ground_state": {"method": "r²SCAN", "program": "dft", "energy_above_hull_meV_per_atom": 64, "magnetic_order": "none"}, "notes_on_the_results": {"notes": ["The parameters are for atoms at rest. Velocities are for the γ ray of 77.3 keV. The splitting has the sign of eQVzz, for the ground level's tabulated quadrupole moment Q of +547 mb (Stone, IAEA, INDC(NDS)-0833, 2021). A site's number counts its element's sites in the structure's order.", "At Au1 the isomer shift comes out as +8.61 mm/s.", "At Au2 the isomer shift comes out as +8.59 mm/s.", "At Au3 the isomer shift comes out as +8.73 mm/s.", "By Löwdin's projections in the DFT code, Au1's d orbitals hold 9.84 electrons, and dxy + dx²−y² − (dxz + dyz)/2 − dz² is +0.01, with z along the axis of Vzz; Au2's d orbitals hold 9.84 electrons, and dxy + dx²−y² − (dxz + dyz)/2 − dz² is 0.00, with z along the axis of Vzz; Au3's d orbitals hold 9.83 electrons, and dxy + dx²−y² − (dxz + dyz)/2 − dz² is −0.01, with z along the axis of Vzz. These counts move charge from anions to cations, so they compare only between sites with like neighbours, and to about 0.03 electron. A positive imbalance makes Vzz more positive, but uneven p orbitals, which aren't counted, often outweigh it.", "The isomer shift is against a source in Pt, from the density at the nucleus by a straight line that is fitted to the measured shifts of 12 sites. It misses those by nearly a fifth of their range, so the shift isn't given as a value."]}, "run_times": {"this_property": ["r²SCAN single point with electric field gradients (12 atoms, 80 k-points): 53 s on 4 vCPUs (Intel Xeon).", "r²SCAN single point (12 atoms, 80 k-points): 71 s on 4 vCPUs (Intel Xeon).", "Together these used 8.3 vCPU-minutes."]}}